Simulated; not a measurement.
{"formula": "LiMgP", "space_group": "Pnma", "property": "refractive index and optical absorption", "method": {"name": "r²SCAN by independent particles, moved to HSE06's gap, without excitons, local fields, phonons or spin–orbit coupling", "program": "dft", "known_error": "In our tests on 54 crystals with direct gaps over 1.2 eV, it missed the refractive index measured below the gap by 3% on average, while Abbe numbers were about a quarter too high, and absorption near the edge was often only half the measured."}, "notes": ["The onsets share the error of HSE06's gap. In our tests on 150 semiconductors to which it gave 1 to 4 eV, HSE06 missed the measured gap by 0.3 eV on average, and was up to about 1 eV too narrow in ionic ones.", "The remaining notes are on the crystal's structure and ground state.", "The gap in r²SCAN is typically 20 to 30% too narrow, by our tests."], "structure": {"cell": {"a": 8.509, "b": 4.235, "c": 6.014}, "sites": [["Li", "4c", 0.1125, 0.25, 0.0094], ["Mg", "4c", 0.1366, 0.25, 0.5092], ["P", "4c", 0.3763, 0.25, 0.7647]], "relaxed_in": "r²SCAN", "starting_structure": "a calculated one from the Alexandria database"}, "values": {"refractive_index_at_long_wavelengths": 2.51, "electronic_permittivity": 6.3, "refractive_index_at_589_nm": 2.7, "refractive_index_at_589_nm_by_polarisation": {"along a": 2.71, "along b": 2.69, "along c": 2.69}, "birefringence_at_long_wavelengths": 0.02, "birefringence_at_589_nm": 0.025, "abbe_number": null, "onset_of_direct_absorption_at_1_per_μm_eV": 3.44, "onset_above_band_gap_eV": 1.27, "onset_of_direct_absorption_at_10_per_μm_eV": 3.86, "direct_absorption_at_589_nm_per_μm": 0, "efficiency_of_an_ideal_solar_cell_0.5_μm_thick_by_direct_absorption_percent": 1.9}, "ground_state": {"method": "r²SCAN", "program": "dft", "energy_above_hull_meV_per_atom": 12, "magnetic_order": "none"}, "notes_on_the_results": {"notes": ["Every transition is moved up by 0.25 eV, which makes the least direct gap 2.16 eV, as in HSE06. That is also its band gap.", "The transition across r²SCAN's least direct gap, at Γ, is forbidden or nearly so: its Kane energy 2|p|²/m is under 0.01 eV. The first transition at that point whose mean Kane energy is 1 eV or more lies 1.28 eV higher.", "Direct absorption that is under 1 per μm, but can still matter in a thick piece, begins at the least direct gap of 2.16 eV.", "Some polarisation reaches 1 per μm at 3.24 eV, and at 3.46 eV all of them do, a spread of 0.22 eV. By axis, it is first reached at 3.46 eV along a, 3.44 eV along b and 3.24 eV along c.", "Up to 9 eV, the mean ε₂, smoothed by 0.1 eV, has a peak of 20 at 5.0 eV.", "The mean index rises by 0.1561 from 656 to 486 nm, for an Abbe number of 10.9, which doesn't count, since the crystal absorbs at or near those wavelengths.", "Sunlight (AM1.5G) offers 11.3 mA/cm² above the band gap of 2.16 eV, of which a film 500 nm thick on a mirror, with no reflection at its front, absorbs 1.2. With only the radiative loss of a perfect absorber with that gap, a film's efficiency would be 1.9%.", "The remaining notes are on the crystal's structure and ground state.", "The crystal lies 12 meV per atom above another structure of this formula, one from the Materials Project in space group F-43m."]}, "run_times": {"this_property": ["HSE06 single point with band energies (12 atoms, 54 k-points, bands at 2 k-points): 16 s on 16 vCPUs (Intel Xeon).", "r²SCAN single point with independent-particle optics (12 atoms, 80 k-points, 40-point k-mesh for the optics, 80 bands, k·p interpolation between the k-points): 71 s on 4 vCPUs (Intel Xeon).", "r²SCAN single point with independent-particle optics (12 atoms, 80 k-points, 1 k-point for the optics, 19 empty bands): 15 s on 4 vCPUs (Intel Xeon).", "Together these used 10 vCPU-minutes."]}}